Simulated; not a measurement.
{"material": "amorphous Si₆₁Ca₃₉ oxynitride with 45% N", "nominal_atomic_percent": {"Ca": 16.85, "N": 25.56, "O": 31.23, "Si": 26.36}, "how_its_cells_were_made": "The learned potential PET-MAD-S 1.6 cooled 6 melts of about 102 atoms (starting temperature 3400 to 4100 K) at 75 to 91 K/ps, with its pressure corrected to DFT's, to 45% of their starting temperature, and then to 300 K in a few ps. VASP, in r²SCAN+rVV10 without spin, then relaxed each glass's atoms and volume at 0 K. Springs kept the hot anions from pairing. So fast a quench leaves more disorder than a real glass has, and the composition may really crystallise or unmix.", "cell": "Number 3 of 6. One cell's values scatter about the glass's.", "atoms_in_the_cell": {"Ca": 17, "N": 26, "O": 32, "Si": 27}, "structure": {"method": "A learned potential's quench, last relaxed in r²SCAN+rVV10 by our DFT code.", "cubic_cell_side_angstrom": 10.997, "positions_angstrom": {"Ca": [[9.83, 3.27, 1.0], [9.29, 4.21, 5.82], [8.03, 5.37, 3.03], [5.59, 4.13, 0.24], [3.33, 0.35, 7.08], [2.29, 7.18, 1.65], [0.21, 2.79, 8.72], [5.51, 9.11, 1.18], [4.56, 3.95, 4.04], [7.86, 9.52, 3.58], [3.04, 7.06, 5.26], [6.4, 2.05, 6.58], [5.71, 0.85, 9.54], [2.84, 10.72, 3.73], [10.77, 0.68, 5.81], [2.24, 5.58, 8.93], [7.22, 9.0, 8.39]], "N": [[5.34, 0.23, 5.39], [2.31, 3.58, 7.54], [9.11, 7.97, 7.51], [0.45, 10.48, 3.71], [6.89, 8.57, 5.74], [4.47, 4.82, 8.85], [2.76, 0.87, 1.26], [7.2, 10.87, 0.09], [7.9, 2.19, 1.7], [1.11, 2.83, 10.91], [7.92, 6.21, 5.46], [4.12, 10.03, 10.32], [1.11, 9.35, 6.08], [9.49, 9.87, 9.85], [9.48, 7.03, 10.12], [9.78, 8.18, 4.7], [1.27, 10.79, 10.67], [9.21, 4.32, 9.5], [0.53, 8.62, 8.88], [3.5, 3.58, 1.42], [6.23, 10.97, 2.65], [6.7, 2.36, 4.26], [5.25, 9.86, 7.75], [10.83, 0.39, 8.24], [9.13, 0.82, 3.89], [9.86, 6.81, 2.11]], "O": [[2.9, 9.33, 1.64], [7.97, 5.74, 0.53], [4.14, 8.94, 5.31], [4.27, 1.68, 3.29], [4.48, 7.19, 1.8], [10.98, 1.28, 1.7], [1.93, 3.75, 4.71], [9.12, 1.77, 9.65], [2.79, 9.27, 8.12], [6.96, 6.17, 9.13], [4.78, 3.76, 6.25], [7.86, 0.14, 7.96], [5.49, 6.59, 6.96], [0.03, 2.93, 6.38], [5.9, 5.04, 2.44], [9.11, 3.56, 3.64], [10.99, 5.58, 4.27], [9.47, 10.19, 1.71], [0.89, 4.17, 2.2], [1.94, 5.47, 0.15], [5.34, 1.73, 0.8], [7.99, 8.46, 0.66], [8.29, 2.94, 7.39], [2.58, 5.78, 3.44], [6.85, 7.55, 2.81], [2.02, 1.4, 5.69], [5.22, 6.44, 4.46], [4.47, 2.02, 8.12], [0.99, 7.87, 3.65], [6.74, 2.94, 9.62], [4.72, 7.56, 9.22], [1.91, 6.94, 7.2]], "Si": [[5.39, 6.16, 8.53], [1.51, 8.48, 7.45], [8.39, 5.71, 9.85], [8.61, 7.73, 5.94], [4.04, 3.56, 7.69], [6.8, 0.97, 1.35], [3.94, 2.01, 1.67], [9.9, 8.16, 8.94], [4.23, 9.14, 8.89], [8.21, 3.05, 9.0], [5.56, 6.59, 2.79], [0.29, 10.25, 9.41], [8.94, 7.11, 0.78], [0.34, 9.1, 4.64], [6.36, 6.88, 5.61], [9.2, 0.37, 8.78], [1.96, 4.01, 0.85], [2.84, 10.35, 0.39], [5.74, 0.99, 3.94], [5.42, 9.66, 6.01], [8.19, 2.2, 3.41], [1.22, 1.29, 0.6], [1.64, 2.94, 6.12], [1.33, 4.79, 3.64], [8.57, 9.98, 0.36], [10.27, 0.24, 2.79], [10.54, 7.04, 3.59]]}}, "density": {"method": "The volume that VASP's r²SCAN+rVV10 gave after the learned potential's quench.", "known_error": "It was 4% from the measured density (root mean square) in 45 oxide glasses and dense films.", "g_per_cm3": 2.89}, "thermal_conductivity": {"method": "Calculated by the harmonic theory of Allen and Feldman, in r²SCAN+rVV10 without spin, by our plane-wave PAW DFT code. That relaxed the cell's atoms again at its volume, to 0.003 eV/Å, and found its force constants by perturbation theory, at 500 eV and Γ. They were interpolated to 4×4×4 wavevectors, with the long-ranged forces of the Born charges. A mode's diffusivity sums its couplings to the others by the heat flux, and we gave that sum's delta function a Gaussian's standard deviation of 1.4 meV, which is four spacings of the lower half of the modes. The modes have Bose–Einstein statistics, and the structure is frozen at every temperature. Anharmonicity, the long free paths of sound waves, any electrons' heat and a film's interfaces are left out.", "known_error": "It usually reads low, and it failed its check on films. For about 55 bulk oxide glasses at room temperature, it gave a median 0.8 of the measured value, and 0.65 to 1.1 for eight in ten. About a quarter of those were measured as diffusivities, which we multiplied by our own heat capacities. For 19 oxide and nitride films the median was 0.8 too, but that range was 0.5 to 1.6, and it predicted the changes between one laboratory's films no better than assuming none. In–Zn and In–Ga–Zn oxides read 0.45 to 0.75, and no oxide of Hf or Zr could be checked. Other temperatures are nearly unchecked, and the cold values can be much lower still, as Si₃N₄'s was at 100 K.", "at_300_k_w_per_m_k": 0.969, "along_x_y_and_z_at_300_k_w_per_m_k": [0.93, 0.954, 1.02], "by_temperature_w_per_m_k": {"100 K": 0.469, "150 K": 0.668, "200 K": 0.804, "250 K": 0.899, "300 K": 0.969, "400 K": 1.06, "500 K": 1.12, "600 K": 1.15}}, "dielectric_response": {"method": "Perturbation theory in r²SCAN+rVV10 by our DFT code, on a shifted 2×2×2 mesh, with the ions' part from the harmonic modes at Γ. One soft mode can dominate that part in a cell.", "known_error": "These weren't themselves checked against measurements. In 356 oxide cells both constants were a median 2% above those of a method in VASP, whose static constant erred by about 25% against measured oxides. That one was 1.6 to 1.8 times too high for five of nine films with much La or Zr, and only 0.4 to 0.6 of the four highest measured constants, those of Nb₂O₅, SrTa₂O₆, LaLuO₃ and a bismuth borate.", "electronic_dielectric_constant": 3.28, "static_dielectric_constant": 10.5, "mean_born_charges_e": {"Ca": 2.39, "N": -2.31, "O": -1.98, "Si": 3.06}}, "run_times": ["r²SCAN+rVV10 relaxation, perturbation theory with a field and Allen–Feldman sums in our DFT code (102 atoms): 418 s on 16 vCPUs (AMD EPYC)."]}